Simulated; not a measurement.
{"formula": "Ti4N3", "space_group": "C2/m", "property": "optical response and colour of a metal", "method": {"name": "r²SCAN", "program": "dft", "known_error": "In our tests on 21 metals, its reflectance near 633 nm missed the measured one by 4 percentage points in the median, but by 19 to 28 in copper, TiN and AuAl₂, and in an earlier test by 38 in VN."}, "notes": ["The spectrum is that of independent particles, without local fields or spin–orbit coupling. The free electrons' damping isn't calculated, but taken as 0.1 eV. The transitions between bands are smeared by 0.1 eV, and their lifetimes, which would smooth peaks and dips, are left out.", "A reflectance is a flat surface's at normal incidence, and the colour is that of its mirror reflection in daylight. They and ε are means over polarisations. The film is free-standing and has that mean ε, and the sunlight is AM1.5G. The sphere is far smaller than the wavelength, and a value for a range is a mean over photon energy.", "The lowest plasmon is taken as the first energy at which ε₁ rises through zero with an ε₂ under 2, or under 5 if that zero is sharp. The strongest peak of energy loss can lie far higher. Over 8 eV ε₁ often grazes zero, so the plasmon can be many eV wide, and another zero could have counted. Its energy hasn't been tested against measurement."], "caution": "The crystal's structure or ground state is in some doubt; see the notes after the results.", "values": {"unscreened_plasma_energy_of_free_electrons_eV": 3.66, "least_unscreened_plasma_energy_over_polarisations_eV": 3.28, "polarisation_of_plasmon_and_onset": "in the direction in which the crystal conducts best", "lowest_plasmon_eV": 14.74, "interband_onset_eV": null, "reflectance_percent": {"450 nm": 49, "550 nm": 53, "633 nm": 53, "650 nm": 53}, "permittivity_at_633_nm": {"ε1": 0.14, "ε2": 20}, "interband_ε2": {"0.5 eV": 42, "0.75 eV": 29, "1 eV": 26, "1.25 eV": 28, "1.5 eV": 28, "2 eV": 19, "3 eV": 10, "5 eV": 8.1}, "colour_CIELAB": {"L*": 78, "a*": -1, "b*": 4, "C*": 4}, "sunlight_absorbed_by_an_opaque_piece_percent": 45, "daylight_through_a_10_nm_film_percent": 25, "width_of_hyperbolic_range_eV": 0.0, "absorption_of_a_small_sphere_in_water_um2_per_um3": {"400 to 700 nm": 18, "700 to 1350 nm": 5.1}, "mean_interband_ε2_from_800_to_2500_nm": 29}, "structure": {"cell": {"a": 11.072, "b": 2.964, "c": 5.156, "beta": 117.39}, "sites": [["Ti", "4i", 0.1274, 0, 0.4514], ["Ti", "4i", 0.3704, 0, 0.026], ["N", "2a", 0, 0, 0], ["N", "4i", 0.2637, 0, 0.2647]], "relaxed_in": "r²SCAN", "starting_structure": "a calculated one from the Alexandria database"}, "ground_state": {"method": "r²SCAN", "program": "dft", "energy_above_hull_meV_per_atom": 80, "magnetic_order": "none"}, "notes_on_the_results": {"notes": ["The free electrons' plasma energy is 3.66 eV (4.1 at 26° from c, 3.6 at 53° from a and 3.3 along b). The plasmon is given for light polarised in the direction in which the crystal conducts best. That polarisation's ε₁ first rises through zero at 0.93 eV, but with an ε₂ of 23 that is too damped to count as a plasmon. The lowest zero that is sharp, or has little loss, is the plasmon at 14.74 eV.", "Up to 8 eV, the mean ε₂ of the transitions between bands has a local peak of 9.2 at 4.4 eV. For light polarised in the direction in which the crystal conducts best, the ε₂ of the transitions between bands is already over 1 at 0.3 eV, the lowest energy that is looked at, so no onset is given. A clear window, in which it stays under 1 just above the plasmon, is looked for only where the plasmon lies under 5 eV.", "At 633 nm, by axis, ε is −1.6 + 21i along b, 0.07 + 22i at 7° from a and 1.9 + 17i nearly perpendicular to the ab plane. Depending on the polarisation, the reflectance runs from 49 to 56%, a contrast of 7 points.", "Between 0.5 and 5 eV, a small sphere of it in water absorbs with its most prominent peak at 3.63 eV, where its cross-section for each volume is 38 μm² per μm³ and ε is 0.91 + 6.6i for the polarisation that absorbs most. By 5 eV that cross-section has risen further, to 48. The sphere's plasmon needs ε₁ near −3.5 and a small ε₂.", "From 5.85 eV to 8 eV, the highest that is looked at, ε₁ is negative for one polarisation and positive for another, and that is the widest of several such stretches. But to count as hyperbolic it has to be larger in size than ε₂ in both, and no such range is 0.05 eV wide. Within that stretch it comes nearest at 7.80 eV, where ε is −2.5 + 5.6i nearly perpendicular to the bc plane and 1.6 + 5.2i at 7° from c.", "The remaining notes are on the crystal's structure and ground state.", "Another structure of this formula, one from Alexandria in space group Cmmm, lies 66 meV per atom below the crystal."]}, "run_times": {"this_property": ["r²SCAN single point with independent-particle optics (7 atoms, 972 k-points, 78 bands, k·p interpolation between the k-points): 80 s on 4 vCPUs (AMD EPYC)."]}}